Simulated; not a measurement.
{"formula": "Mg8Ir2Pd", "space_group": "Immm", "property": "plasma frequency and Fermi velocity", "method": {"name": "r²SCAN", "program": "The DFT code and BoltzTraP2 26.3.1", "known_error": "In our tests on 28 metals, its plasma frequencies missed the measured ones by 13% in the median and were mostly too high, most of all in the magnets Fe and FeSn, at 1.7 and 2.6 times the measured."}, "notes": ["BoltzTraP2 interpolated the bands from 454 irreducible k-points. The sums over the Fermi surface are at 300 K, without spin–orbit coupling. The plasma frequency is Drude's, unscreened. All electrons are taken to have one mean free path λ, which isn't calculated. Correlations that make electrons heavier are left out."], "caution": "The crystal's structure or ground state is in some doubt; see the notes after the results.", "structure": {"cell": {"a": 4.377, "b": 7.052, "c": 12.696}, "sites": [["Mg", "4g", 0, 0.3072, 0], ["Mg", "4i", 0, 0, 0.1526], ["Mg", "8l", 0, 0.2192, 0.3419], ["Ir", "4j", 0.5, 0, 0.311], ["Pd", "2b", 0, 0.5, 0.5]], "relaxed_in": "r²SCAN", "starting_structure": "a calculated one from the Alexandria database"}, "values": {"plasma_frequency_eV": 4.97, "rms_fermi_velocity_1e5_m_per_s": 6.62, "resistivity_times_mean_free_path_1e-16_ohm_m2": 13.9, "lowest_plasma_frequency_eV": 4.14, "highest_plasma_frequency_eV": 5.49, "resistivity_times_mean_free_path_along_best_axis_1e-16_ohm_m2": 11.7, "resistivity_times_mean_free_path_along_worst_axis_1e-16_ohm_m2": 19.4}, "ground_state": {"method": "r²SCAN", "program": "dft", "energy_above_hull_meV_per_atom": 43, "magnetic_order": "none"}, "notes_on_the_results": {"notes": ["The plasma frequency is 5.49 eV along b, 5.19 along a and 4.14 along c, with a root mean square of 4.97. On their own k-mesh, these sums have 0.39 states per eV and atom at the Fermi level.", "The resistivity times λ is 11.7 × 10⁻¹⁶ Ω m² along b, 12.7 along a and 19.4 along c, with a harmonic mean of 13.9.", "The remaining notes are on the crystal's structure and ground state.", "The crystal's relaxation moved far from the starting structure.", "The crystal's relaxation began in space group C2/m with 11 atoms in the primitive cell, and ended within 0.03 Å of the higher symmetry of space group Immm."]}, "run_times": {"this_property": ["r²SCAN single point with band energies, 5 runs (11 atoms, 243 k-points): from 8 s (bands at 77 k-points) to 16 s (bands at 320 k-points) on 16 vCPUs (AMD EPYC), summing to 69 s.", "BoltzTraP2, band interpolation and Boltzmann transport, 3 runs (11 atoms, 7 bands): from 7 s (188 irreducible k-points) to 8 s (77 irreducible k-points) on 4 vCPUs (AMD EPYC), summing to 22 s.", "Together these used 20 vCPU-minutes."]}}